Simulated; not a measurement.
{"step": "O–H → H on another O, sought towards the channel's middle, in a cell of charge +1", "site": "one of the stack's own O atoms", "place": "0.4 Å into the amorphous SiO₂ from interface 1, amorphous InGaZnO₄ under amorphous SiO₂", "stack": "amorphous SiO₂ on amorphous InGaZnO₄ (model 2)", "series": ["a proton's hop in amorphous SiO₂, towards the channel's middle, in a stack of amorphous SiO₂ on amorphous InGaZnO₄ (model 2), by its depth at interface 1, amorphous InGaZnO₄ under amorphous SiO₂"], "model": "The clean cell has 245 atoms and is 11.0 × 11.0 Å in the plane. It repeats 14 Å of amorphous InGaZnO₄ and 13 Å of amorphous SiO₂, with no vacuum. The periodic stack has 14 Å of amorphous InGaZnO₄ and 13 Å of amorphous SiO₂, with two abrupt interfaces and no hydrogen. Both glasses were melted and quenched together, with walls to keep their cations from mixing, on the learned potential NEP89, and then annealed on the learned potential PET-MAD, while a restraint kept the layers from polarising along the normal. This one was chosen from 8 that r²SCAN relaxed, by their energies, gaps, built-in fields and odd coordinations. r²SCAN aged it by keeping whichever of 280 local disturbances lowered it, and relaxed its atoms and its period at a fixed area. It is one model of many possible local structures.", "method": "Plane-wave PAW DFT in our DFT code, with waves that fade out about a cutoff of 510 eV and end at 561, the one k-point (¼, ¼, ¼) and 0.01 eV of Gaussian smearing. A model of springs sketched routes for this step, with its possible partners and the sides from which they meet. A learned potential followed those, and proposed 2 routes. The meta-GGA r²SCAN took a single point at each one's top, and relaxed the ends of the lowest 1, with all atoms free in a fixed lattice. It ran a climbing-image nudged elastic band of five inner images on 1 of them. The screened hybrid HSE06 then relaxed that route's ends and band again. The values in the double range-separated hybrid HISS are single points on HSE06's structures. A charge's periodic images are removed by this study's own solution of Komsa and Pasquarello's model for layered dielectrics. A band edge is the bulk's in the same functional, lined up by the potential in its layer. Every functional's start, top and end were solved with a search for lower electronic states. This is one step at one site of one model, and another mechanism can be lower. The energies have no vibrations, tunnelling or temperature.", "known_errors": "Against 10 measured activation energies of H₂'s reaction with dangling bonds and of the H's loss, with zero-point terms, HSE06 was 0.35 eV off on average (16% of their size). That missed our marks, but beat predicting no change between like cases. The others' mean misses were: HISS 0.36 eV (17%), r²SCAN 0.39 eV (18%). At the Si and Ge of a channel, its barriers counted from H₂ in the gas were on average 0.33 eV too low (21%), and its energies to free an H atom 0.48 eV too high (18%). Some of the measured barriers count from H₂ dissolved in the oxide, which could move that first error by 0.1 eV (6%) either way. Those are all in Si, SiGe, SiC or SiO₂, and no other material's, passivant's or step's energy was checked. In 162 cases drawn at random, a wider search from another seed found a top over 0.1 eV lower in r²SCAN for 11, by up to 1.05 eV (65% of its barrier). In 124 cases, VASP's r²SCAN barrier on the same structures differed by 0.01 eV on average (0.9%).", "notes": ["The two paths differ in whether Zn58–O113 changes, so some of the functionals' spread may come from that."], "conventions": "The reaction energy is the end's less the start's. Each is this route's own local minimum, with the reactants or the products side by side, and their lowest form can lie well under it. Atoms keep their numbers in the clean stack, but for added ones and the site's own H, which follow those, and z runs across the layers. Each near atom is given in one periodic image, so a bond may cross the cell's edge. An IAO charge is an atom's charge in our DFT code's intrinsic atomic orbitals. This thin cell's gap is wider than the bulk's, so it can hold a carrier on atoms that it would leave in a thick layer.", "bonds_in_HSE06": {"broken": ["Zn58–O113", "O241–H246"], "formed": ["O113–H246"]}, "barrier_eV": {"HSE06": 0.21, "HISS": 0.27, "r²SCAN": 0.18}, "reverse_barrier_eV": {"HSE06": 0.23, "HISS": 0.28, "r²SCAN": 0.18}, "reaction_energy_eV": {"HSE06": -0.02, "HISS": -0.01, "r²SCAN": 0.0}, "agreement_of_the_functionals": {"spread_of_the_barrier": "0.09 eV, or 43% of HSE06's barrier", "all_give_the_reaction_energy_one_sign": true}, "paths": {"HSE06": {"distance_along_it_angstrom": [0.0, 0.35, 0.75, 1.18, 1.52, 1.85, 2.13], "uncorrected_energy_eV": [0.0, 0.0, 0.04, 0.22, 0.07, 0.02, 0.01], "lengths_angstrom": {"Zn58–O113": [2.04, 2.05, 2.07, 2.18, 2.27, 2.34, 2.35], "O113–H246": [2.06, 1.97, 1.73, 1.24, 1.02, 1.0, 0.99], "O241–H246": [0.98, 0.98, 1.0, 1.22, 1.59, 1.77, 1.83]}}, "r²SCAN": {"distance_along_it_angstrom": [0.0, 0.2, 0.25, 0.79, 1.14, 1.53, 1.97], "uncorrected_energy_eV": [0.0, 0.0, 0.0, 0.05, 0.2, 0.06, 0.03], "lengths_angstrom": {"O113–H246": [2.01, 1.99, 1.96, 1.67, 1.24, 1.02, 1.0], "O241–H246": [0.98, 0.98, 0.99, 1.01, 1.23, 1.63, 1.8]}}}, "hydrogen's_vibrations_in_r²SCAN": {"moving_atoms_with_all_others_held": ["H246"], "harmonic_modes_per_cm": {"start": [645, 1072, 3294], "top": ["807i", 1321, 1375], "end": [922, 1085, 3018]}, "zero_point_energy_to_add_eV": {"barrier": {"H": -0.143, "D": -0.101}, "reverse_barrier": {"H": -0.144, "D": -0.102}, "reaction_energy": {"H": 0.001, "D": 0.001}}}, "electrons_in_HSE06": {"gap of amorphous InGaZnO₄, eV": 2.62, "start": {"iao_charges": {"H246": 0.41, "O113": -0.92, "O241": -0.78}}, "top": {"iao_charges": {"H246": 0.38, "O113": -0.83, "O241": -0.84}}, "end": {"iao_charges": {"H246": 0.4, "O113": -0.76, "O241": -0.92}}}, "ends_in_HSE06": {"start": [{"atom": "H246", "bonds_angstrom": {"O241": 0.977}}, {"atom": "O113", "bonds_angstrom": {"Ga6": 1.842, "Ga17": 1.875, "Zn58": 2.043}, "bond_angles_degrees": [95.0, 123.2, 127.0]}, {"atom": "O241", "bonds_angstrom": {"H246": 0.977, "Si144": 1.678, "In33": 2.208}, "bond_angles_degrees": [105.7, 119.2, 124.5]}], "end": [{"atom": "H246", "bonds_angstrom": {"O113": 0.992}}, {"atom": "O113", "bonds_angstrom": {"H246": 0.992, "Ga6": 1.924, "Ga17": 1.987}, "bond_angles_degrees": [105.5, 113.0, 123.3]}, {"atom": "O241", "bonds_angstrom": {"Si144": 1.607, "In33": 2.053}, "bond_angles_degrees": [123.1]}]}, "near_atoms_in_HSE06_angstrom": {"start": {"H246": [0.24, 0.06, 0.51], "O241": [1.06, 0.33, 0.98], "O113": [-1.09, -0.12, -1.05], "Ga17": [-0.41, 1.2, -2.19], "Si144": [0.94, 1.35, 2.31], "Zn58": [-2.39, 1.13, -0.09], "In33": [2.61, 0.48, -0.58], "Ga6": [-1.41, -1.85, -1.59], "O78": [1.21, 1.9, -1.46], "O106": [1.89, -1.14, -1.62], "O183": [-1.36, 2.51, -0.93], "O184": [-0.4, 2.21, 2.14], "O180": [-2.35, 0.54, 1.9], "O120": [-2.45, -2.29, -0.17], "O202": [0.05, -0.12, -3.51], "O207": [-0.24, -1.8, 2.94], "O195": [0.88, 0.46, 3.62], "O243": [2.26, 2.25, 2.25], "O186": [3.78, -1.4, 0.49], "O76": [-4.15, 0.23, -0.27], "O79": [4.09, 1.49, 0.59], "O131": [-3.0, -1.97, -2.82]}, "top, those over 0.1 Å from the start": {"H246": [0.0, 0.0, 0.0], "O241": [0.91, 0.28, 0.76], "O113": [-0.86, -0.14, -0.88], "Si144": [0.9, 1.23, 2.1], "Ga6": [-1.33, -1.87, -1.52], "O195": [0.89, 0.37, 3.45], "O243": [2.22, 2.15, 2.07]}, "end, those over 0.1 Å from the start": {"H246": [-0.27, -0.18, -0.25], "O241": [1.07, 0.36, 0.87], "O113": [-0.94, -0.19, -0.99], "Si144": [1.0, 1.29, 2.18], "Zn58": [-2.49, 1.27, 0.02], "Ga6": [-1.39, -1.96, -1.57], "O78": [1.23, 1.98, -1.55], "O120": [-2.34, -2.32, -0.1], "O195": [0.93, 0.43, 3.54]}}, "run_times": ["r²SCAN relaxation in our DFT code (245 atoms): 64 s on 16 vCPUs (AMD EPYC).", "r²SCAN single point with a search for lower states in our DFT code, 4 runs (245 to 246 atoms): 119 to 200 s each on 16 vCPUs (AMD EPYC).", "sketches of the reaction's routes from a model of springs: 4 s on 2 vCPUs (AMD EPYC).", "searches for saddles and their ends with a learned potential, and not DFT (246 atoms): 64 s on one shared H100.", "r²SCAN single point in our DFT code, 2 runs (246 atoms): 63 to 67 s each on 16 vCPUs (AMD EPYC, Intel Xeon).", "r²SCAN relaxation of a reaction's end in our DFT code, 2 runs (246 atoms): 152 to 188 s each on 16 vCPUs (AMD EPYC).", "r²SCAN elastic band in our DFT code (246 atoms): 860 s on 16 vCPUs (Intel Xeon).", "HSE06 relaxation in our DFT code (245 atoms): 499 s on 16 vCPUs (AMD EPYC).", "HSE06 single point with a search for lower states in our DFT code, 4 runs (245 to 246 atoms): 36 to 43 s each on one H200.", "HSE06 relaxation of a reaction's end in our DFT code (246 atoms): 16 s on one H200.", "HSE06 relaxation of a reaction's end in our DFT code (246 atoms): 23 s on one H100.", "HSE06 elastic band in our DFT code (246 atoms): 82 s on one H200.", "HISS single point with a search for lower states in our DFT code, 4 runs (245 to 246 atoms): 49 to 65 s each on one H200.", "r²SCAN displacements of hydrogen in our DFT code, 3 runs (246 atoms): 157 to 232 s each on 16 vCPUs (AMD EPYC)."]}